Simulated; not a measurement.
{"formula": "BaCdSbF", "space_group": "P4/nmm", "property": "Seebeck coefficient against doping and temperature", "of": {"carriers": "holes"}, "method": {"name": "Boltzmann equation at a constant relaxation time, on r²SCAN's bands with spin–orbit coupling and without rVV10", "program": "The DFT code and BoltzTraP2 26.3.1", "known_error": "In our tests on 18 doped crystals with gaps under 1 eV in r²SCAN, it missed 76 measured coefficients by 24 μV/K in the median, and nine in ten by under 100. Our checks add no k-points between the lines that a note describes, so a value can occasionally be off by several times what they show, above all where many bands cross near an edge, as in a supercell."}, "notes": ["The undoped values hang on the gap, and the coefficient above all on the assumption that electrons and holes have the same relaxation time. At 300 K they hold only for a perfect crystal, since a real one's defects can outnumber so few carriers.", "Each mass is that of one parabolic band with as many holes and the same conductivity or Seebeck coefficient. Those are of the holes alone, and count the undoped crystal's own among them.", "While one sign of carrier conducts, the coefficient depends on how the relaxation time changes with energy, and not on its length. The second set of values has scattering in proportion to the density of states, which in doped crystals missed measurements by more, nearly always falling short, and sometimes had the wrong sign.", "Doping only moves the Fermi level in the static crystal's bands, which is crude at 10²¹ per cm³. Phonon drag and polarons are left out, and whether the crystal can be so doped or so heated isn't calculated.", "The remaining notes are on the crystal's structure and ground state.", "Without spin–orbit coupling, a narrow gap in r²SCAN+rVV10 of a compound of Sb, Te, Hg or Tl can be too wide as well as too narrow.", "With spin–orbit coupling a gap in r²SCAN+rVV10 is usually too narrow, so it needn't be nearer the real one than the gap without."], "caution": "Some of these results are doubtful; see the notes after them.", "values": {"net_doping_per_cm3": [1e+18, 1e+19, 1e+20, 1e+21], "seebeck_coefficient_microvolt_per_K": {"300 K": [458, 262, 86, 38], "600 K": [59, 326, 160, 69], "900 K": [-99, 129, 215, 95]}, "seebeck_coefficient_with_scattering_by_density_of_states_microvolt_per_K": {"300 K": [429, 235, 56, 13], "600 K": [-201, 252, 110, 33], "900 K": [-238, -112, 140, 50]}, "seebeck_coefficient_by_axis_microvolt_per_K": {"a": {"300 K": [458, 262, 86, 38], "600 K": [63, 326, 160, 69], "900 K": [-98, 131, 215, 94]}, "c": {"300 K": [352, 156, 88, 68], "600 K": [-395, 89, 235, 113], "900 K": [-263, -235, 271, 147]}}, "conductivity_over_relaxation_time_1e18_per_ohm_m_s": {"300 K": [0.064, 0.63, 5.3, 35], "600 K": [0.14, 0.53, 4.7, 35], "900 K": [0.81, 0.82, 4.3, 35]}, "conductivity_over_relaxation_time_by_axis_1e18_per_ohm_m_s": {"a": {"300 K": [0.096, 0.94, 7.9, 52], "600 K": [0.21, 0.8, 7.0, 52], "900 K": [1.2, 1.2, 6.5, 52]}, "c": {"300 K": [0.00028, 0.0023, 0.0055, 0.24], "600 K": [0.0032, 0.0017, 0.0094, 0.25], "900 K": [0.02, 0.011, 0.014, 0.26]}}, "undoped_seebeck_coefficient_microvolt_per_K": {"300 K": -243, "600 K": -162, "900 K": -124}, "undoped_seebeck_coefficient_with_scattering_by_density_of_states_microvolt_per_K": {"300 K": -541, "600 K": -312, "900 K": -244}, "undoped_seebeck_coefficient_by_axis_microvolt_per_K": {"a": {"300 K": -235, "600 K": -159, "900 K": -123}, "c": {"300 K": -698, "600 K": -385, "900 K": -260}}, "undoped_conductivity_over_relaxation_time_1e18_per_ohm_m_s": {"300 K": 0.0016, "600 K": 0.15, "900 K": 0.84}, "undoped_conductivity_over_relaxation_time_by_axis_1e18_per_ohm_m_s": {"a": {"300 K": 0.0024, "600 K": 0.22, "900 K": 1.2}, "c": {"300 K": 8.3e-05, "600 K": 0.0053, "900 K": 0.022}}, "undoped_carriers_of_each_sign_per_cm3": {"300 K": 8300000000000000.0, "600 K": 8.6e+17, "900 K": 5.2e+18}, "fermi_level_below_the_valence_band_top_eV": {"300 K": [-0.08, -0.02, 0.08, 0.36], "600 K": [-0.19, -0.09, 0.06, 0.35], "900 K": [-0.23, -0.17, 0.01, 0.34]}, "conductivity_mass_in_electron_masses": {"300 K": [0.44, 0.45, 0.53, 0.81], "600 K": [0.53, 0.54, 0.6, 0.81], "900 K": [0.62, 0.62, 0.66, 0.81]}, "seebeck_mass_in_electron_masses": {"300 K": [0.76, 0.75, 0.65, 1.3], "600 K": [0.72, 0.72, 0.73, 1.2], "900 K": [0.78, 0.79, 0.82, 1.1]}, "highest_power_factor_over_relaxation_time_1e10_W_per_m_K2_s": {"300 K": 5.3, "600 K": 17, "900 K": 31}, "doping_at_that_power_factor_per_cm3": {"300 K": 3e+19, "600 K": 1e+21, "900 K": 9e+20}, "seebeck_coefficient_at_that_power_factor_microvolt_per_K": {"300 K": 170, "600 K": 69, "900 K": 98}, "with_a_coefficient_of_at_least_100_microvolt_per_K": {"highest_power_factor_over_relaxation_time_1e10_W_per_m_K2_s": {"600 K": 13, "900 K": 31}, "doping_at_that_power_factor_per_cm3": {"600 K": 3e+20, "900 K": 9e+20}, "seebeck_coefficient_at_that_power_factor_microvolt_per_K": {"600 K": 100, "900 K": 102}}, "gap_of_these_bands_eV": 0.37}, "structure": {"origin_choice": 2, "cell": {"a": 4.595, "c": 9.659}, "sites": [["Ba", "2c", 0.25, 0.25, 0.3601], ["Cd", "2a", 0.75, 0.25, 0], ["Sb", "2c", 0.25, 0.25, 0.8126], ["F", "2b", 0.75, 0.25, 0.5]], "relaxed_in": "r²SCAN+rVV10", "starting_structure": "a measured one from the Crystallography Open Database"}, "ground_state": {"method": "r²SCAN+rVV10", "program": "dft", "energy_above_hull_meV_per_atom": 0, "magnetic_order": "none"}, "notes_on_the_results": {"notes": ["The undoped crystal's own electrons and holes change the coefficient by 10 μV/K or more up to 10¹⁹ per cm³ at 600 K and up to 10¹⁹ at 900 K, and the second set's often at heavier doping and lower temperature too. Those values, of which some even have their sign reversed, hang on the gap, and on giving electrons and holes the same relaxation time. r²SCAN usually makes a gap too narrow. HSE06 gives these bands a gap of 0.65 eV.", "The bands have a gap of 0.37 eV, against a gap of 0.57 eV without spin–orbit coupling.", "Within 0.3 eV of their top, the valence bands have maxima at Γ (one valley).", "The sums count the calculated bands' states within 1.2 eV of the band edges, with BoltzTraP2's limit on the Fermi function's argument (fd._FD_XMAX) set to 60. For the second set, our script finds the mean squared velocity at each energy in bins of 0.005 meV, on up to eight randomly shifted k-meshes.", "BoltzTraP2 interpolated the bands from 270 k-points that symmetry leaves distinct, and misses further points near the edges by about 1 meV. The crystal's lattice planes lie up to 9.7 Å apart, so each k-point near a band edge was put on a line of 12 across the zone, at right angles to those planes. As a check, the sums were repeated with lines of half as many, and with a Fourier series that is smoother from one line to the next, each time with other random shifts. That changes the given tables of Seebeck coefficients and conductivities by 4% or less, with a coefficient's size taken as at least 86 μV/K and at most 500.", "The values without an axis are for grains of all orientations side by side. It can conduct under 5% as well along c as it does at best, so the coefficient there is of little use, and a few carriers of the other sign can set it.", "The highest power factor is sought among the dopings of 10¹⁷ to 10²¹ per cm³ that give the coefficient the carriers' own sign, and leave the Fermi level within 0.5 eV of the gap. At 600 K it is still rising at one of those limits. At 600 and 900 K its coefficient is under 100 μV/K in size, so the carriers' own conduction of heat would leave a poor thermoelectric."]}, "run_times": {"this_property": ["r²SCAN single point, 2 runs (8 atoms): 10 s (75 k-points) and 10 s (192 k-points) on 4 vCPUs.", "r²SCAN single point with band energies, 6 runs (8 atoms, 100 k-points): from 9 s (bands at 3 k-points) to 31 s (bands at 72 k-points) on 4 vCPUs, summing to 78 s.", "r²SCAN+SOC single point with band energies, 4 runs (8 atoms, 100 k-points): from 12 s (bands at 30 k-points) to 19 s (bands at 66 k-points) on 16 vCPUs (AMD EPYC), summing to 59 s.", "r²SCAN+SOC single point with band energies (8 atoms, 100 k-points, bands at 99 k-points): 2.1 min on 4 vCPUs (Intel Xeon).", "BoltzTraP2, band interpolation and Boltzmann transport, 3 runs (8 atoms, 4 bands): from 9 s (270 irreducible k-points) to 11 s (225 irreducible k-points) on 4 vCPUs (AMD EPYC), summing to 31 s.", "BoltzTraP2, band interpolation and search for valleys (8 atoms, 4 bands, 177 irreducible k-points): 4 s on 4 vCPUs (Intel Xeon).", "Together these used 33 vCPU-minutes."]}}